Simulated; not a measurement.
{"formula": "CsBrF6", "space_group": "R-3", "property": "band gap", "method": {"name": "HSE06, without phonons or spin–orbit coupling, but for the values that name the coupling", "program": "dft", "known_error": "In our tests on ten ionic halides to which it gave 4 to 6 eV, HSE06 was 1.1 to 2.6 eV narrower than the measured band gap."}, "notes": ["The change that spin–orbit coupling makes to the gap is from HSE06 made self-consistent with it.", "Coordinates of k are in the reciprocal axes of the conventional cell."], "structure": {"cell": {"a": 7.886, "c": 8.006}, "sites": [["Cs", "3a", 0, 0, 0], ["Br", "3b", 0, 0, 0.5], ["F", "18f", 0.0521, 0.2139, 0.6377]], "relaxed_in": "r²SCAN", "starting_structure": "a measured one from the Crystallography Open Database"}, "values": {"band_gap_eV": 5.26, "gap_type": "direct", "valence_top_at": "zone-boundary point k = (0.5, 0, 0.5)", "conduction_bottom_at": "zone-boundary point k = (0.5, 0, 0.5)", "least_direct_gap_eV": 5.26, "band_gap_with_spin_orbit_eV": 5.03, "least_direct_gap_with_spin_orbit_eV": 5.03}, "ground_state": {"method": "r²SCAN", "program": "dft", "energy_above_hull_meV_per_atom": 0, "band_gap_eV": 4.33, "magnetic_order": "none"}, "run_times": {"this_property": ["HSE06 single point with band energies (8 atoms, 54 k-points, bands at 2 k-points): 9 s on 16 vCPUs (AMD EPYC).", "r²SCAN+SOC single point with band energies (8 atoms, 54 k-points, with a search for the band edges over many further k-points): 5 s on 16 vCPUs (AMD EPYC).", "HSE06+SOC single point with band energies (8 atoms, 54 k-points, bands at 1 k-point): 73 s on 16 vCPUs (Intel Xeon).", "Together these used 23 vCPU-minutes."]}}